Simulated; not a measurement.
{"formula": "CaCo(CO3)2", "space_group": "R-3", "property": "relaxed structure and formation energy", "method": {"name": "r²SCAN+U (U = 2.3 eV on Co)", "program": "dft", "known_error": "On oxides and halides with a U in our tests, it missed measured formation enthalpies by 0.03 eV per atom and volumes by 1% on average. Its competing phases and elements may have used one too. Put on one zero, their energies agreed within 0.13 meV per atom in nine of ten, but about one magnetic run in fifty ended in another state."}, "notes": ["A learned potential took the relaxation's first steps, and DFT finished it. No distortion of lower symmetry was looked for, except any that an order of spins or orbitals brings, so the crystal may be unstable against one.", "The hull is built from a list of measured and predicted phases of these elements, in the same method. Most of those were relaxed by a learned potential and then loosely by DFT, which in a few left the potential's cell as it was.", "The energies of the metals with a U, and of O₂, F₂ and Cl₂, each have a shift that is fitted to measured formation enthalpies.", "Our list of phases has no other structure of this formula, so none was compared.", "Its gap is called direct or indirect in the zone of the magnetic cell, which is twice as large as the crystal's primitive cell and folds its bands.", "In our tests on oxides, the gap in r²SCAN with a U missed measured ones by 0.5 eV on average, and was about as often too wide as too narrow.", "r²SCAN+U can choose the wrong magnetic order, or give one to a crystal that really has none."], "caution": "Some of these results are doubtful; see the notes after them.", "values": {"formation_energy_eV_per_atom": -2.02, "energy_above_hull_meV_per_atom": 3, "band_gap_eV": 3.49, "gap_is_direct": false, "least_direct_gap_eV": 3.59, "density_g_per_cm3": 3.39, "volume_Å3_per_atom": 10.73, "magnetic_order": "antiferromagnetic", "kind_of_order_is_decided_in_this_method": true, "net_moment_μB_per_formula_unit": 0.0, "dimensions_of_bonding": 3, "is_polar": false, "nearest_neighbours_Å": {"C–O": 1.29, "Co–O": 2.11, "Ca–O": 2.36}, "neighbours": {"Ca": "6 O at 2.36 Å [CaO₆ octahedron]", "Co": "6 O at 2.11 Å [CoO₆ octahedron]", "C": "3 O at 1.29 Å", "O": "1 C at 1.29 Å, 1 Co at 2.11 Å and 1 Ca at 2.36 Å"}, "shortest_distances_of_other_pairs_Å": {"Ca–Co": 3.85}, "lowest_mixture_of_other_formulas": [{"formula": "CaCO3", "space_group": "R-3c", "share_of_atoms": 0.5, "formation_energy_eV_per_atom": -2.522, "structure_is_from": "the Materials Project"}, {"formula": "CoCO3", "space_group": "R-3c", "share_of_atoms": 0.5, "formation_energy_eV_per_atom": -1.523, "structure_is_from": "the Materials Project"}], "energy_above_that_mixture_meV_per_atom": 3}, "structure": {"cell": {"a": 4.83, "c": 15.932}, "sites": [["Ca", "3a", 0, 0, 0], ["Co", "3b", 0, 0, 0.5], ["C", "6c", 0, 0, 0.2423], ["O", "18f", 0.0244, 0.2775, 0.2434]], "relaxed_in": "r²SCAN+U (U = 2.3 eV on Co)", "before_relaxation": {"source": "a calculated one from the Alexandria database", "space_group": "R-3", "cell": {"a": 4.874, "c": 16.162}, "sites": [["Ca", "3a", 0, 0, 0], ["Co", "3b", 0, 0, 0.5], ["C", "6c", 0, 0, 0.2422], ["O", "18f", 0.0252, 0.2781, 0.2435]]}}, "notes_on_the_results": {"notes": ["The lowest orders that were compared lie within 1 meV per magnetic atom of each other, so in this method the crystal would order only below about 10 K, if at all, unless other pairs of spins couple more strongly.", "Through its 6 O, Ca shares corners with 6 Co and 6 C. Through its 6 O, Co shares corners with 6 Ca and 6 C. Through its 3 O, C shares corners with 3 Ca and 3 Co.", "The formation energy is relative to fcc Ca, Co's fitted energy, graphite and O₂'s fitted energy.", "Occupations of the d shells' natural orbitals, out of 1 for each spin, with U = 2.3 eV on Co: Co, majority 1.00 × 3, 0.99 × 2 and minority 1.00 × 2, 0.10 × 2, 0.03.", "The electrons with a U may settle in several states, and this is the lowest that a search found in this cell."]}, "run_times": {"relaxation_and_ground_state": ["The learned potential PET-OMat, first guess at the structure, which DFT may not use (10 atoms): 9 s on 4 vCPUs (AMD EPYC).", "r²SCAN+U single point, 10 runs: from 7 s (10 atoms, 98 k-points, spin-polarised) to 16 s (20 atoms, 24 k-points, spin-polarised, light settings) on 4 vCPUs (AMD EPYC), summing to 1.8 min.", "r²SCAN+U single point, 3 runs (spin-polarised): from 11 s (10 atoms, 432 k-points) to 48 s (20 atoms, 256 k-points) on 16 vCPUs (AMD EPYC), summing to 72 s.", "r²SCAN+U search for the lowest filling of the orbitals, 2 runs (spin-polarised, light settings): 14 s (10 atoms, 25 k-points) and 14 s (20 atoms, 18 k-points) on 4 vCPUs (AMD EPYC).", "r²SCAN+U relaxation (10 atoms, 98 k-points, spin-polarised, 6 steps): 9 s on 16 vCPUs (AMD EPYC).", "r²SCAN+U single point with band energies, 3 runs (20 atoms, 256 k-points, spin-polarised): from 31 s (bands at 66 k-points) to 43 s (bands at 186 k-points) on 16 vCPUs (AMD EPYC), summing to 1.8 min.", "Together these used 61 vCPU-minutes."]}}